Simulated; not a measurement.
{"formula": "LiScTiO4", "space_group": "Imma", "property": "spin–orbit splittings at the band edges", "method": {"name": "r²SCAN with spin–orbit coupling", "program": "dft", "known_error": "In our tests on 11 semiconductors with no atom heavier than tellurium, r²SCAN's split-off energies were typically 5% under the measured ones (in Carrier and Wei, arXiv:cond-mat/0403409), while its gaps are usually too narrow, and its spin splittings have had only one test against measurement (Sakano et al., arXiv:1205.3005)."}, "notes": ["The bands, and so the gap, were made self-consistent with spin–orbit coupling, with no atom moved.", "The crystal has an inversion, which with time reversal keeps every level twofold, so no band's spins are split.", "The remaining notes are on the crystal's structure and ground state.", "The gap in r²SCAN is typically 20 to 30% too narrow, by our tests."], "structure": {"cell": {"a": 5.932, "b": 6.206, "c": 8.589}, "sites": [["Li", "4e", 0, 0.25, 0.613], ["Sc", "4a", 0, 0, 0], ["Ti", "4c", 0.25, 0.25, 0.25], ["O", "8h", 0, 0.0366, 0.2445], ["O", "8i", 0.2336, 0.25, 0.0232]], "relaxed_in": "r²SCAN", "starting_structure": "a calculated one from the Alexandria database"}, "values": {"r²SCAN_gap_without_the_coupling_eV": 2.98, "r²SCAN_gap_with_the_coupling_eV": 2.98, "valence_top_at": "Γ", "conduction_bottom_at": "Γ", "valence_spin_splitting_meV": 0, "valence_spin_splitting_coefficient_α_eV_Å": 0, "conduction_spin_splitting_meV": 0, "conduction_spin_splitting_coefficient_α_eV_Å": 0}, "ground_state": {"method": "r²SCAN", "program": "dft", "energy_above_hull_meV_per_atom": 46, "magnetic_order": "none"}, "notes_on_the_results": {"notes": ["Without the coupling, the valence edge at Γ has three levels within 195 meV. With it, the second pair of levels there lies 103 meV lower than the first, and the third 200 meV lower. The closest fit to one threefold level has a split-off energy of 39 meV. That doesn't count as a value, since unrelated levels can fit so small an energy by chance.", "Without the coupling, the conduction edge isn't a threefold level that lies clear of the other bands, so it gets no split-off energy."]}, "run_times": {"this_property": ["r²SCAN+SOC single point with band energies (14 atoms, 4×4×4 k-mesh, with a search for the band edges over many further k-points): 9 s on 16 vCPUs (Intel Xeon)."]}}